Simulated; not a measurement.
{"reaction": "In(NEt2)3 + NH3 → In(NH2)(NEt2)2 + HNEt2", "what": "Exchange of NEt2 in tris(diethylamido)indium with NH3, in the gas", "ligands": {"NEt2": "diethylamido", "NH2": "amido"}, "about": "Each species is calculated as one uncharged molecule in vacuum, in its lowest form found, whatever its form in a real solid, liquid or vapour. Molecules are chosen to fill series, and some have never been made.", "series": ["Exchange of NEt2 in M(NEt2)3 with NH3, in the gas", "Exchange of X in InX3 with NH3, in the gas", "Exchange of NEt2 in In(NEt2)3 with a co-reactant, in the gas"], "method": {"program": "The DFT code, in Gaussian basis sets, with all electrons and scalar relativity (X2C).", "structures": "Shapes, conformers and spins were searched with the learned potential OrbMol-v2. The lowest few of each spin were then relaxed in PBE0-D3(BJ), which also gave the harmonic vibrations. That used x2c-TZVPPall on C and H, and the energies' basis on other atoms.", "energies": "Single points on those structures, each with a search for lower electronic states, in x2c-TZVPPall (quadruple zeta from K on) with added diffuse functions, and with no counterpoise correction. Open shells are unrestricted, and so is a singlet where that lowers it. Each species has the spin that is lowest in ωB97M-V, which is the main method. ωB97M(2) is a double hybrid.", "CCSD(T)": "On restricted Hartree–Fock orbitals, in x2c-TZVPPall, plus MP2's change on going to x2c-QZVPPall with added diffuse functions. Hf to Hg instead have cc-pwCVTZ-PP and cc-pwCVQZ-PP, with core potentials. The valence is correlated, with any shells just under it, and the rest is frozen. It isn't extrapolated to a complete basis.", "thermal_terms": "An ideal gas at 1 bar, of rigid rotors with PBE0-D3(BJ)'s unscaled harmonic vibrations. The entropy of modes under about 100 cm⁻¹ is damped by Grimme's formula. Only one conformer counts, so entropies and free energies of floppy molecules are rough. All the methods share these terms, and the spin–orbit shift.", "charges_and_bond_orders": "Intrinsic charges and spin populations come from the DFT code's own form of intrinsic atomic orbitals, and bond orders are Wiberg–Mayer indices in similar orbitals.", "spin_orbit_coupling": "Its shift is that of self-consistent two-component PBE0, in a triple-zeta basis with spin–orbit core potentials on heavy atoms. A light degenerate radical has its first-order lowering instead, and a free F, Cl or Br atom has its hydride's shift plus that lowering (an atom's from the DFT code's built-in PBE atom)."}, "check_against_measurements": "This reaction counts as unchecked, as the check had too few cases like it. On 30 measured exchange enthalpies (nearly all the mean, per ligand, of replacing all of a centre's halides, methyls or hydrides with HF or water), ωB97M-V is off by a mean of 5 kJ/mol (11%), and passes the marks that were set beforehand.", "check_of_the_search": "Of 139 random reactions that were searched again, with 2.5 times the effort and other random starts, 0 of 263 species and 2 of 32 saddles came out over 4 kJ/mol lower. The largest fall in a barrier was 41 kJ/mol (13%). The reaction enthalpies moved by a mean of 0.1 kJ/mol (0.04%). That leaves out 1 whose repeat hadn't ended.", "products_less_reactants": {"enthalpy_at_298_K_kJ_per_mol": {"ωB97M-V": -0.8, "PBE0-D3(BJ)": -1.0, "r²SCAN-D4": -3.3, "ωB97M(2)": -0.4, "CCSD(T)": 1.4}, "agreement": "The 5 values leave its sign open, as at least one is within 4 kJ/mol of zero. They span 5 kJ/mol.", "its_parts_kJ_per_mol": {"ωB97M-V electronic energy": -1.4, "spin–orbit shift": 0.0, "PBE0-D3(BJ) zero-point energy": 3.9, "heating to 298 K": -3.3}, "PBE0-D3(BJ)_entropy_at_298_K_J_per_mol_K": 47, "ωB97M-V_Gibbs_energy_at_1_bar_kJ_per_mol": {"298 K": -15, "500 K": -26, "700 K": -38}, "D3(BJ)_dispersion's_part_of_PBE0's_value_kJ_per_mol": 19.4}, "barrier": {"path": "One step, in the reactant's spin, in which one molecule of the co-reactant binds to the centre, and passes a hydrogen to the leaving ligand's donor atom. No other mechanism was searched, and one may be faster. Any complex of the two reactants isn't calculated here. Where a Lewis acid meets a base such as NH3 or H2O, the barrier from their complex can be higher by 100 kJ/mol or more.", "search": "It's the lowest found in 48 tries with the learned potential OrbMol-v2, refined in PBE0-D3(BJ). Only the potential's own saddle, which lies close by, was followed downhill to both sides.", "check_against_measurements": "This kind of step is unchecked, as the check had no such case. A check on 9 measured activation energies (of β-hydride elimination from alkyls of B, Al and Ga, and of the decay of SiH4, Si2H6 and GeH4) missed its marks, as only 5 gave a saddle in PBE0. With ωB97M-V added for such saddles, 9 of the same cases give one, and ωB97M-V is off by a mean of 10 kJ/mol (6.3%), and most on Si2H6, whose saddle lies under its products. Its changes between like molecules are 83% off, and too few are clear for a verdict.", "notes": ["The saddle lies below the separate reactants, which first bind to each other.", "In enthalpy the saddle lies below the separate products, so parting those takes more than this barrier."], "from_the_separate_reactants_to_the_saddle_without_tunnelling": {"enthalpy_at_298_K_kJ_per_mol": {"ωB97M-V": -26.3, "PBE0-D3(BJ)": -33.4, "r²SCAN-D4": -36.3, "ωB97M(2)": -24.2}, "agreement": "The 4 values agree on its sign. They span 12 kJ/mol, or 46% of ωB97M-V's.", "its_parts_kJ_per_mol": {"ωB97M-V electronic energy": -20.5, "spin–orbit shift": 0.1, "PBE0-D3(BJ) zero-point energy": 0.4, "heating to 298 K": -6.2}, "PBE0-D3(BJ)_entropy_at_298_K_J_per_mol_K": -174, "ωB97M-V_Gibbs_energy_at_1_bar_kJ_per_mol": {"298 K": 26, "500 K": 60, "700 K": 93}, "D3(BJ)_dispersion's_part_of_PBE0's_value_kJ_per_mol": -19.0}, "saddle_in_PBE0-D3(BJ)": {"imaginary_wavenumber_cm⁻¹": 1297, "breaking": [{"bond": "N–H", "length_Å": 1.267, "order": 0.48}, {"bond": "In–N", "length_Å": 2.236, "order": 0.49}], "forming": [{"bond": "N–H", "length_Å": 1.353, "order": 0.39}, {"bond": "In–N", "length_Å": 2.223, "order": 0.5}], "moving_hydrogen's_intrinsic_charge_e": 0.29, "centre's_intrinsic_charge_e": 0.99, "atoms_Å": "In 0.000 0.000 0.000; C -1.381 -2.698 1.278; C -0.036 -2.969 0.635; N 0.811 -1.803 0.620; C 2.177 -2.117 0.290; C 3.099 -0.927 0.451; H -1.248 -2.321 2.294; H -1.985 -3.606 1.320; H -1.956 -1.954 0.717; H -0.194 -3.403 -0.373; H 0.473 -3.758 1.209; H 2.294 -2.526 -0.732; H 2.522 -2.919 0.961; H 4.130 -1.195 0.215; H 3.066 -0.550 1.474; H 2.821 -0.107 -0.221; C 0.855 -1.398 -3.104; C 1.401 0.001 -2.888; N 0.547 0.791 -2.019; C 0.811 2.216 -2.105; C 2.105 2.665 -1.446; H 1.536 -1.985 -3.720; H -0.113 -1.367 -3.608; H 0.730 -1.928 -2.156; H 2.426 -0.069 -2.501; H 1.482 0.506 -3.862; H -0.023 2.750 -1.639; H 0.818 2.520 -3.162; H 2.088 2.437 -0.377; H 2.244 3.743 -1.556; H 2.974 2.172 -1.887; C 1.808 1.994 2.752; C 0.522 1.177 2.699; N -0.282 1.354 1.511; C -0.814 2.683 1.362; C -2.059 2.734 0.499; H 1.604 3.065 2.703; H 2.465 1.741 1.916; H 2.352 1.802 3.680; H -0.086 1.431 3.583; H 0.769 0.115 2.794; H -1.078 3.057 2.363; H -0.083 3.408 0.964; H -2.471 3.745 0.472; H -1.845 2.452 -0.535; H -2.822 2.057 0.887; N -1.708 -0.114 -1.419; H -0.756 0.429 -2.053; H -2.547 0.420 -1.241; H -1.979 -1.021 -1.776"}}, "rates": {"method": "Transition-state theory for this one path, with no tunnelling or recrossing, for a free precursor molecule in 100 Pa of the co-reactant. It's capped where the step or its reverse would outrun the collisions of hard spheres 5 Å across. Where the two bind by over about 90 kJ/mol, most of the precursor can be held as their complex, and reacts more slowly than this. It's the forward rate alone, in the high-pressure limit, so a small molecule at a reactor's pressure can be far slower, and a surface far faster. The rates aren't checked against measurements, and an error of 10 kJ/mol changes one 8-fold at 300 °C. The methods share their entropies, whose error can be tenfold too, and isn't in the spread.", "200 °C": {"log10_of_the_rate_per_s": {"ωB97M-V": 3.9, "PBE0-D3(BJ)": 4.7, "r²SCAN-D4": 5.0, "ωB97M(2)": 3.6}, "spread_across_methods_in_powers_of_ten": 1.3, "in_ωB97M-V": {"set_by": "the saddle", "ΔH_kJ_per_mol": -26, "log10_of_the_prefactor_of_exp(−ΔH/RT)_per_s": 1.0}}, "300 °C": {"log10_of_the_rate_per_s": {"ωB97M-V": 3.5, "PBE0-D3(BJ)": 4.1, "r²SCAN-D4": 4.4, "ωB97M(2)": 3.3}, "spread_across_methods_in_powers_of_ten": 1.1, "in_ωB97M-V": {"set_by": "the saddle", "ΔH_kJ_per_mol": -25, "log10_of_the_prefactor_of_exp(−ΔH/RT)_per_s": 1.2}}, "400 °C": {"log10_of_the_rate_per_s": {"ωB97M-V": 3.3, "PBE0-D3(BJ)": 3.8, "r²SCAN-D4": 4.0, "ωB97M(2)": 3.1}, "spread_across_methods_in_powers_of_ten": 0.9, "in_ωB97M-V": {"set_by": "the saddle", "ΔH_kJ_per_mol": -24, "log10_of_the_prefactor_of_exp(−ΔH/RT)_per_s": 1.4}}}, "species": [{"species": "In(NEt2)3", "name": "tris(diethylamido)indium", "formula": "C12H30InN3", "spin": "singlet", "starts_relaxed": {"by the learned potential": 48, "by DFT, until clearly higher": 2}, "in_PBE0-D3(BJ)": {"bonds_to_the_centre": [{"ligand": "NEt2", "count": 2, "distances_Å": {"In–N": 2.035}, "bond_order": 0.89, "relaxed_force_constant_N_per_m": 243, "ligand's_intrinsic_charge_e": -0.32}, {"ligand": "NEt2", "count": 1, "distances_Å": {"In–N": 2.055}, "bond_order": 0.81, "relaxed_force_constant_N_per_m": 213, "ligand's_intrinsic_charge_e": -0.33}], "angles_degrees": {"N–In–N": [111, 124, 125]}, "centre's_charge_e": {"intrinsic": 0.97, "Bader": 1.59}, "dipole_moment_D": 0.62, "highest_filled_level_eV": -5.47, "orbital_gap_eV": 5.03, "zero_point_energy_kJ_per_mol": 1087.4, "entropy_at_298_K_J_per_mol_K": 673, "strongest_harmonic_infrared_bands_[cm⁻¹,km/mol]": [[1204, 168], [2914, 206], [2967, 282], [2979, 161], [3105, 215]], "atoms_Å": "In 0.000 0.000 0.000; C -1.259 -3.523 0.559; C -0.354 -2.634 1.404; N 0.591 -1.831 0.662; C 1.633 -2.590 0.013; C 2.810 -1.724 -0.386; H -1.871 -2.919 -0.116; H -1.932 -4.107 1.192; H -0.681 -4.223 -0.047; H 0.199 -3.266 2.115; H -0.983 -1.972 2.007; H 1.278 -3.142 -0.873; H 1.980 -3.361 0.719; H 3.590 -2.321 -0.863; H 3.238 -1.235 0.492; H 2.510 -0.947 -1.096; C -0.184 -1.195 -2.982; C 0.053 0.298 -3.031; N 0.560 0.835 -1.792; C 0.777 2.259 -1.868; C 1.475 2.807 -0.642; H -0.516 -1.567 -3.952; H -0.962 -1.458 -2.256; H 0.726 -1.730 -2.706; H 0.777 0.514 -3.832; H -0.883 0.800 -3.338; H -0.161 2.820 -2.034; H 1.399 2.465 -2.752; H 0.865 2.677 0.258; H 1.668 3.875 -0.746; H 2.431 2.301 -0.485; C 0.230 1.895 3.321; C -0.753 0.846 2.813; N -1.110 0.962 1.419; C -1.900 2.125 1.097; C -2.635 1.970 -0.220; H -0.162 2.906 3.194; H 1.177 1.830 2.779; H 0.438 1.750 4.384; H -1.668 0.895 3.423; H -0.322 -0.145 2.985; H -2.638 2.273 1.899; H -1.310 3.057 1.063; H -3.234 2.854 -0.443; H -1.935 1.836 -1.051; H -3.297 1.102 -0.188"}}, {"species": "NH3", "name": "ammonia", "formula": "H3N", "smiles": "N", "spin": "singlet"}, {"species": "In(NH2)(NEt2)2", "name": "amidobis(diethylamido)indium", "formula": "C8H22InN3", "spin": "singlet", "starts_relaxed": {"by the learned potential": 48, "by DFT, until clearly higher": 2}, "in_PBE0-D3(BJ)": {"bonds_to_the_centre": [{"ligand": "NH2", "count": 1, "distances_Å": {"In–N": 2.029}, "bond_order": 0.93, "relaxed_force_constant_N_per_m": 234, "ligand's_intrinsic_charge_e": -0.37}, {"ligand": "NEt2", "count": 1, "distances_Å": {"In–N": 2.062}, "bond_order": 0.79, "relaxed_force_constant_N_per_m": 226, "ligand's_intrinsic_charge_e": -0.33}, {"ligand": "NEt2", "count": 1, "distances_Å": {"In–N": 2.031}, "bond_order": 0.87, "relaxed_force_constant_N_per_m": 253, "ligand's_intrinsic_charge_e": -0.32}], "angles_degrees": {"N–In–N": [113, 116, 130]}, "centre's_charge_e": {"intrinsic": 1.03, "Bader": 1.6}, "dipole_moment_D": 1.26, "highest_filled_level_eV": -5.67, "orbital_gap_eV": 5.1, "zero_point_energy_kJ_per_mol": 789.3, "entropy_at_298_K_J_per_mol_K": 579, "strongest_harmonic_infrared_bands_[cm⁻¹,km/mol]": [[392, 123], [1212, 108], [2914, 111], [2952, 105], [2970, 235]], "atoms_Å": "In 0.000 0.000 0.000; N -1.628 -0.175 1.198; H -1.448 -0.211 2.191; H -2.323 -0.870 0.969; C 0.856 3.012 0.353; C 2.069 2.125 0.536; N 1.702 0.772 0.870; C 2.846 -0.090 1.009; C 2.450 -1.519 1.313; H 0.217 2.985 1.238; H 0.257 2.697 -0.512; H 1.144 4.047 0.169; H 2.695 2.174 -0.374; H 2.691 2.535 1.346; H 3.479 0.286 1.828; H 3.492 -0.078 0.110; H 1.898 -1.967 0.475; H 1.819 -1.567 2.203; H 3.326 -2.148 1.479; C 1.811 0.326 -2.703; C 0.537 -0.424 -3.022; N -0.423 -0.382 -1.949; C -1.707 -0.957 -2.279; C -1.733 -2.479 -2.352; H 1.599 1.370 -2.459; H 2.492 0.311 -3.555; H 2.337 -0.120 -1.855; H 0.801 -1.456 -3.303; H 0.080 0.021 -3.921; H -2.042 -0.548 -3.245; H -2.445 -0.623 -1.544; H -2.730 -2.840 -2.616; H -1.459 -2.913 -1.387; H -1.035 -2.856 -3.101"}}, {"species": "HNEt2", "name": "diethylamine", "formula": "C4H11N", "smiles": "CCNCC", "spin": "singlet"}], "run_times": ["search over shapes, conformers and spins, with the learned potential OrbMol-v2, 4 runs (4 to 46 atoms): 11 to 957 s each on 4 vCPUs (AMD EPYC).", "PBE0-D3(BJ) relaxations and vibrations, in the DFT code, 2 runs (34 to 46 atoms): 495 to 839 s each on 16 vCPUs (AMD EPYC, Intel Xeon).", "single points in four functionals, with PBE0's charges and bond orders, in the DFT code, 2 runs (34 to 46 atoms): 249 to 462 s each on 16 vCPUs (AMD EPYC).", "PBE0-D3(BJ) relaxations and vibrations, in the DFT code, 2 runs (4 to 16 atoms): 7 to 40 s each on 4 vCPUs (AMD EPYC).", "single points in four functionals, with PBE0's charges and bond orders, in the DFT code, 2 runs (4 to 16 atoms): 15 to 66 s each on 4 vCPUs (AMD EPYC).", "PBE0 single points without and with spin–orbit coupling, in the DFT code, 3 runs (34 to 50 atoms): 46 to 75 s each on 16 vCPUs (AMD EPYC, Intel Xeon).", "CCSD(T) in a triple-zeta basis, and MP2 in a quadruple-zeta one, in the DFT code, 2 runs (34 to 46 atoms): 77 to 217 s each on one H200.", "PBE0 single points without and with spin–orbit coupling, in the DFT code, 2 runs (4 to 16 atoms): 3 to 6 s each on 4 vCPUs (AMD EPYC).", "CCSD(T) in a triple-zeta basis, and MP2 in a quadruple-zeta one, in the DFT code (4 atoms): 3 s on 4 vCPUs (AMD EPYC).", "CCSD(T) in a triple-zeta basis, and MP2 in a quadruple-zeta one, in the DFT code (16 atoms): 30 s on 16 vCPUs (AMD EPYC).", "search for the saddle point, with the learned potential OrbMol-v2 (50 atoms): 2,538 s on 4 vCPUs (AMD EPYC).", "PBE0-D3(BJ) saddle search and vibrations, in the DFT code (50 atoms): 365 s on 32 vCPUs (AMD EPYC).", "single points in four functionals, with PBE0's charges and bond orders, in the DFT code (50 atoms): 283 s on 32 vCPUs (AMD EPYC)."]}